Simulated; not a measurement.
{"formula": "HgTe", "space_group": "P3_221", "property": "second-order optical susceptibility", "method": {"name": "r²SCAN perturbation theory to third order, for the electrons at low frequency with the ions held, on the structure from r²SCAN+rVV10", "program": "The DFT code, with our own scripts for the figures over directions", "known_error": "In our tests on CdTe, ZnGeP₂, GaAs and ZnO, whose gaps in r²SCAN are under 1.5 eV, the largest entries were 1.2, 1.2, 1.35 and 3.2 times those measured with infrared light (ZnO's by Zu et al., arXiv:2304.14532), and a smaller entry was far rougher."}, "notes": ["The response has local fields but no excitons, and keeps r²SCAN's own gap, which is about 0.7 eV on its k-mesh, though a mesh can miss the band edges.", "d is half of χ⁽²⁾, in Voigt's notation with x along a and z along c. Symmetry, and Kleinman's at low frequency, gives the entries that aren't listed, and all change sign in the inverted crystal.", "A powder's d is Kurtz and Perry's root mean square over orientations, which ignores phase matching. The largest d is a size, without its sign.", "The tests that give the known error had no compound of Hg.", "The values leave out spin–orbit coupling.", "The remaining notes are on the crystal's structure and ground state.", "Without spin–orbit coupling, a narrow gap in r²SCAN+rVV10 of a compound of Sb, Te, Hg or Tl can be too wide as well as too narrow."], "structure": {"cell": {"a": 4.558, "c": 10.285}, "sites": [["Hg", "3a", 0.3372, 0, "2/3"], ["Te", "3b", 0.4695, 0, "1/6"]], "relaxed_in": "r²SCAN+rVV10", "starting_structure": "a calculated one from the Materials Project"}, "values": {"powder_d_pm_per_V": 24.0, "largest_d_with_pump_and_harmonic_polarised_alike_pm_per_V": 34.8, "light_polarised_for_that_d": "along a", "d_pm_per_V": {"d11": -34.8}, "refractive_indices_for_light_polarised": {"across c": 3.627, "along c": 4.178}, "miller_ratio_pm_per_V": 0.01}, "measured": ["Measured on HgTe (F-43m): refractive index 3.7."], "ground_state": {"method": "r²SCAN+rVV10", "program": "dft", "energy_above_hull_meV_per_atom": 9, "magnetic_order": "none"}, "notes_on_the_results": {"notes": ["Miller's ratio is the powder's d over the cube of the mean linear susceptibility. The run bounds its own numerical error at 1.35 pm/V in an entry of d.", "The remaining notes are on the crystal's structure and ground state.", "The crystal lies 9 meV per atom above another structure of this formula, a measured one (COD 1537778) in space group F-43m."]}, "run_times": {"this_property": ["r²SCAN DFPT Raman tensors and χ⁽²⁾ with their ground state (6 atoms, 75 k-points, 864-point k-mesh for the field's response in a reduced basis): 24 min on 16 vCPUs (AMD EPYC)."]}}